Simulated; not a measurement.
{"formula": "Lu6Ge4O17", "space_group": "P2/c", "property": "point defect", "of": {"defect": "Ho on Lu's site", "site": ["Lu", "4g", 0.4515, 0.2533, 0.0256]}, "method": {"name": "r²SCAN supercell at one k-point, searched from several starting structures in PBEsol, corrected for its size, and set against HSE06's band edges, with the 4f electrons of Ho held in the core, as many as Ho³⁺ has", "program": "VASP 6.6.1, with our DFT code for the band edges and the permittivity, and pydefect 0.10.1 for the correction", "known_error": "This sort of defect wasn't checked systematically, but donors' levels deeper than 0.1 eV were 0.4 eV from measured ones on average, and anion vacancies' 0.6 eV; any level at which the 4f shell of Ho gains or loses an electron is missing, and so is any charge that needs one; formation energies were 0.5 eV off for Schottky and Frenkel pairs, nearly all in halides, and a like calculation of neutral oxygen vacancies was 0.8 eV off."}, "notes": ["The 4f electrons of Ho are held in the core, so any band edge, level or trapping that they would bring is left out.", "An electron that might trap itself beside it wasn't sought. Only the nearest neighbours are listed, so longer bonds may be left out.", "The remaining notes are on the crystal's structure and ground state.", "The gap in r²SCAN is typically 20 to 30% too narrow, by our tests."], "caution": "Some of these results are doubtful; see the notes after them.", "values": {"stable_charges": null, "transition_levels": null, "formation_energy_with_fermi_level_at_valence_band_top_eV": null, "formation_energy_with_fermi_level_in_mid_gap_eV": null}, "structure": {"cell": {"a": 10.89, "b": 6.868, "c": 10.528, "beta": 111.58}, "sites": [["Lu", "4g", 0.073, 0.1617, 0.4266], ["Lu", "4g", 0.3304, 0.4053, 0.6946], ["Lu", "4g", 0.4515, 0.2533, 0.0256], ["Ge", "4g", 0.117, 0.3613, 0.8967], ["Ge", "4g", 0.2764, 0.0761, 0.229], ["O", "2e", 0, 0.5296, 0.25], ["O", "4g", 0.0549, 0.1558, 0.9488], ["O", "4g", 0.1286, 0.1426, 0.2482], ["O", "4g", 0.1461, 0.4477, 0.5128], ["O", "4g", 0.2573, 0.1122, 0.6119], ["O", "4g", 0.2597, 0.3239, 0.8623], ["O", "4g", 0.344, 0.2764, 0.1722], ["O", "4g", 0.4005, 0.0222, 0.3872], ["O", "4g", 0.4855, 0.4229, 0.6126]], "relaxed_in": "r²SCAN", "starting_structure": "a measured one from the Crystallography Open Database"}, "ground_state": {"method": "r²SCAN", "program": "our DFT code", "energy_above_hull_meV_per_atom": 14, "magnetic_order": "none"}, "notes_on_the_results": {"notes": ["Charges from +2 to −2 were calculated, in a supercell of 108 atoms whose images lie 12.0 Å apart. There, at one mean-value k-point, away from Γ, VASP relaxed 19 defect structures with PBEsol, and then, with r²SCAN, the best at each charge that the defect held. A relaxation stops, often at its first step in the second functional, once it is predicted to gain under 4 meV more in the first or 8 meV in the second, and that gain is counted. One that runs out of steps may have up to 50 meV left. The size correction (after Kumagai and Oba) uses a static permittivity of 9.1 to 12.0 by axis. Of three sites it is on the one that is lowest at a charge of 0, by 0.05 and 0.07 eV in PBEsol. Its other charges were started only there, and on another site its levels may differ.", "The band edges are HSE06's, by our DFT code, 5.4 eV apart. Aligned by the mean electrostatic potential, HSE06's valence-band top lies 0.88 eV below r²SCAN's, and its conduction-band bottom 0.36 eV above r²SCAN's, whose gap is 4.14 eV with the supercell's settings. Unless it is said below, a deep level stays put while those edges move, so its depth changes by that edge's shift.", "The defect's levels aren't settled, since r²SCAN puts Lu's 4f levels so high that they make much of the valence-band top, and would take a hole that belongs elsewhere.", "What follows is what came out all the same, and none of it is settled. As the Fermi level rises through the gap, the defect's charge goes from +1 to 0. (+1/0) lies 0.71 eV above the valence-band top and 4.67 eV below the conduction-band bottom: its hole traps itself on a pair of O that were 2.72 Å apart. That comes from the closed shell's own orbital, counted from the band edge, which avoids the self-interaction that spreads such a carrier. This level moves with that edge, so HSE06's shift is no part of its depth. This study doesn't try the perfect crystal, which may trap a hole as deeply by itself.", "At a charge of 0, it has 6 O at 2.19 to 2.39 Å, where Lu had 6 O at 2.16 to 2.38 Å. At a charge of +1 the defect has the trapped hole. It is shared by two O, which close from 2.72 to 2.37 Å and hold 37% and 36% of its orbital.", "Formation energy, not settled: −0.01 eV with the Fermi level in mid-gap (−0.72 eV at the valence-band top and −0.01 eV at the conduction-band bottom), under the conditions of growth that favour the defect most, with chemical potentials, counted from the elements at 0 K, of −8.30 eV for Ho and −8.00 eV for Lu, in equilibrium with solid Lu₂Ge₂O₇ (structure by analogy) and solid Ho₂Ge₂O₇ from the Materials Project. Where the energy is below zero, the defect would form until it had moved the Fermi level. These energies put the crystal 14 meV per atom above its competing phases of other formulas, which is within the functional's error, so it is taken as level with them, which narrows the chemical potentials' range or fixes them.", "At a charge of +1 the defect can capture an electron from the conduction-band bottom, which frees 4.67 eV. Its luminescence isn't settled, since its levels aren't, so these numbers are only for information. The atoms then move, by 4.6 amu^½ Å in mass-weighted distance, and give 1.34 eV to phonons, so the emission peaks at 3.33 eV. Of that relaxation, 0.32 eV is the correction for the cell's size, mostly for the ions' polarisation beyond it. The motion and its forces are only those within the cell. By the forces that set off that motion, the phonons' mean energy is 50 meV, and so the Huang–Rhys factor is 27. That makes the band 0.61 eV wide at half its height in the cold, and 0.70 eV at 300 K. The two states' parabolas cross 2.1 eV up, which is the classical barrier to capture without light. Any error in HSE06's gap passes into these energies."]}, "run_times": {"this_property": ["Our DFT code, r²SCAN single point (54 atoms, 18 k-points): 12 s on 16 vCPUs (AMD EPYC).", "Our DFT code, HSE06 single point with band energies (54 atoms, 12 k-points, bands at 2 k-points): 5.2 min on 32 vCPUs (AMD EPYC).", "Our DFT code, r²SCAN single point with band energies (54 atoms, 45 k-points, bands at 4 k-points): 24 s on 16 vCPUs (AMD EPYC).", "Our DFT code, r²SCAN DFPT Γ-point phonons, permittivity and Born charges with their ground state (54 atoms, 18 k-points, further k-points of its own for the field's response): 8.8 min on 16 vCPUs (AMD EPYC).", "pydefect, finite-size charge corrections, 21 runs: 2 to 5 s each on 4 vCPUs, summing to 59 s.", "Its runs, timed or not, include those on the perfect crystal, and any on an element, but not those behind its hull of competing phases."]}}